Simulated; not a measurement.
{"formula": "CaCuMnSe3", "space_group": "P2_1/m", "property": "band gap", "method": {"name": "HSE06, without phonons or spin–orbit coupling", "program": "dft", "known_error": "In our tests HSE06 left no gap in two magnets that are measured to have one of about 1 eV or more."}, "notes": ["The calculation keeps the crystal's symmetry, so it could miss a gap that needs orbitals or charges to order, or atoms to pair.", "The remaining notes are on the crystal's structure and ground state.", "Without a U, r²SCAN can turn an insulating sulfide or selenide with moments into a metal, as r²SCAN did GaV₄S₈ in our tests, though most such metals had no gap in HSE06 either.", "r²SCAN can give a metal moments that are too large, or that the real one lacks, and can choose the wrong order."], "values": {"band_gap_eV": 0.0}, "structure": {"cell": {"a": 7.873, "b": 3.892, "c": 8.577, "beta": 103.82}, "sites": [["Ca", "2e", 0.1907, 0.25, 0.2379], ["Cu", "2e", 0.0789, 0.25, 0.582], ["Mn", "2e", 0.672, 0.25, 0.1563], ["Se", "2e", 0.1034, 0.25, 0.8697], ["Se", "2e", 0.5632, 0.25, 0.8487], ["Se", "2e", 0.7532, 0.25, 0.4693]], "relaxed_in": "r²SCAN", "starting_structure": "a calculated one from the Alexandria database"}, "ground_state": {"method": "r²SCAN", "program": "dft", "energy_above_hull_meV_per_atom": 85, "band_gap_eV": 0.0, "magnetic_order": "ferromagnetic"}, "notes_on_the_results": {"notes": ["It isn't counted as a half-metal in HSE06: the minority spin has a gap of 1.94 eV, but the Fermi level lies at or beyond its lower edge."]}, "run_times": {"this_property": ["HSE06 single point with band energies, 2 runs (12 atoms, 72 k-points, bands at 10 k-points, spin-polarised): 1.9 to 2.3 min each on 16 vCPUs (AMD EPYC).", "PBEsol+U single point, 2 runs (12 atoms, 12 k-points, spin-polarised): 11 s each on 4 vCPUs (AMD EPYC).", "PBEsol+U search for the lowest filling of the orbitals (12 atoms, 12 k-points, spin-polarised, light settings): 13 s on 4 vCPUs (AMD EPYC).", "Together these used 70 vCPU-minutes."]}}